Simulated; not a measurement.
{"formula": "C13H16FNO", "space_group": "P2_1", "property": "band gap", "method": {"name": "HSE06, without phonons or spin–orbit coupling, but for the values that name the coupling", "program": "dft", "known_error": "In our tests on crystals of molecules or rare-gas atoms, HSE06's gap was 2 to 4.6 eV narrower than our G₀W₀'s and 3.8 narrower than one measured band gap, though 0.3 above one edge of absorption."}, "notes": ["Coordinates of k are in the reciprocal axes of the conventional cell."], "structure": {"cell": {"a": 5.119, "b": 6.424, "c": 16.325, "beta": 90.86}, "sites": [["C", "2a", 0.0172, 0, 0.2226], ["C", "2a", 0.0365, 0.6738, 0.8363], ["C", "2a", 0.0967, 0.5151, 0.1151], ["C", "2a", 0.115, 0.0193, 0.9395], ["C", "2a", 0.1347, 0.3432, 0.1652], ["C", "2a", 0.161, 0.1328, 0.543], ["C", "2a", 0.1605, 0.2228, 0.6927], ["C", "2a", 0.1878, 0.3076, 0.6058], ["C", "2a", 0.2435, 0.6832, 0.8924], ["C", "2a", 0.2854, 0.8511, 0.9439], ["C", "2a", 0.3298, 0.8756, 0.6478], ["C", "2a", 0.3546, 0.957, 0.5604], ["C", "2a", 0.3595, 0.0519, 0.7099], ["H", "2a", 0.0365, 0.6593, 0.3008], ["H", "2a", 0.0379, 0.5697, 0.4549], ["H", "2a", 0.0404, 0.4281, 0.5951], ["H", "2a", 0.1472, 0.1525, 0.9791], ["H", "2a", 0.1369, 0.8031, 0.6545], ["H", "2a", 0.1863, 0.194, 0.481], ["H", "2a", 0.2308, 0.6456, 0.1191], ["H", "2a", 0.2978, 0.3356, 0.208], ["H", "2a", 0.3258, 0.8305, 0.5163], ["H", "2a", 0.3348, -0.0047, 0.7724], ["H", "2a", 0.3731, 0.4306, 0.7693], ["H", "2a", 0.3802, 0.3817, 0.6011], ["H", "2a", 0.4492, 0.8486, 0.9864], ["H", "2a", 0.4447, 0.62, 0.2935], ["H", "2a", 0.4742, 0.7535, 0.6603], ["H", "2a", 0.4463, 0.5153, 0.4482], ["O", "2a", 0.2426, 0.9689, 0.2485], ["N", "2a", 0.1881, 0.3872, 0.7534], ["F", "2a", 0.411, 0.5212, 0.8994]], "relaxed_in": "r²SCAN+rVV10", "starting_structure": "a measured one from the Crystallography Open Database"}, "values": {"band_gap_eV": 4.78, "gap_type": "direct", "valence_top_at": "zone-boundary point k = (0.5, 0, 0)", "conduction_bottom_at": "zone-boundary point k = (0.5, 0, 0)", "least_direct_gap_eV": 4.78, "band_gap_with_spin_orbit_eV": 4.78}, "ground_state": {"method": "r²SCAN+rVV10", "program": "dft", "energy_above_hull_meV_per_atom": 151, "band_gap_eV": 3.87, "magnetic_order": "none"}, "notes_on_the_results": {"notes": ["Spin–orbit coupling doesn't change the gap in r²SCAN on this structure, and so is taken not to change HSE06's."]}, "run_times": {"this_property": ["HSE06 single point with band energies (64 atoms, 12 k-points, bands at 6 k-points): 30 s on 16 vCPUs (AMD EPYC).", "r²SCAN single point, 2 runs (64 atoms): 11 s (18 k-points) and 20 s (72 k-points) on 16 vCPUs (AMD EPYC).", "r²SCAN single point with band energies, 3 runs (64 atoms, 18 k-points): from 14 s (bands at 15 k-points) to 24 s (bands at 57 k-points) on 16 vCPUs (AMD EPYC), summing to 53 s.", "r²SCAN+SOC single point with band energies (64 atoms, 18 k-points, with a search for the band edges over many further k-points): 2.3 min on 16 vCPUs (AMD EPYC).", "Together these used 67 vCPU-minutes.", "Of these, the runs added for a study of the band edges with spin–orbit coupling (methods run: r²SCAN, r²SCAN+SOC) used 59 vCPU-minutes.", "A calculation may also rest on runs that weren't added for it."]}}